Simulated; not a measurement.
{"material": "amorphous Si₇₁B₂₀Al₉ oxynitride with 20% N", "nominal_atomic_percent": {"Al": 3.35, "B": 7.45, "N": 12.55, "O": 50.22, "Si": 26.43}, "how_its_cells_were_made": "The learned potential PET-MAD-S 1.6 cooled 6 melts of about 101 atoms (starting temperature 3800 to 4500 K) at 110 to 120 K/ps, with its pressure corrected to DFT's, to 45% of their starting temperature, and then to 300 K in a few ps. VASP, in r²SCAN+rVV10 without spin, then relaxed each glass's atoms and volume at 0 K. Springs kept the hot anions from pairing. So fast a quench leaves more disorder than a real glass has, and the composition may really crystallise or unmix.", "caution": "Some of these results are doubtful; see the notes after them.", "cell": "Number 1 of 6. One cell's values scatter about the glass's.", "atoms_in_the_cell": {"Al": 3, "B": 8, "N": 13, "O": 51, "Si": 27}, "structure": {"method": "A learned potential's quench, last relaxed in r²SCAN+rVV10 by our DFT code.", "cubic_cell_side_angstrom": 11.217, "positions_angstrom": {"Al": [[1.61, 4.45, 4.68], [6.29, 5.73, 1.1], [10.45, 8.77, 2.5]], "B": [[8.56, 7.5, 1.97], [1.84, 2.49, 2.83], [5.94, 2.92, 0.85], [1.71, 9.56, 1.15], [9.72, 1.11, 1.19], [2.6, 0.85, 10.18], [3.81, 6.69, 8.41], [3.53, 5.52, 6.08]], "N": [[3.52, 4.96, 4.86], [3.01, 7.05, 9.61], [0.44, 9.97, 1.74], [2.48, 4.36, 10.51], [8.74, 0.23, 9.21], [6.66, 4.03, 0.33], [0.67, 7.28, 6.43], [3.13, 6.06, 7.27], [3.5, 0.04, 7.28], [7.57, 1.16, 6.81], [8.59, 8.81, 2.53], [5.91, 0.18, 8.31], [2.17, 1.96, 10.92]], "O": [[1.71, 1.18, 2.39], [9.81, 2.16, 0.38], [9.07, 9.04, 10.56], [3.93, 9.38, 9.17], [3.93, 0.51, 10.1], [9.66, 6.59, 10.25], [6.07, 4.14, 4.4], [4.58, 2.82, 0.77], [5.12, 5.56, 2.44], [5.06, 1.78, 3.55], [2.16, 8.02, 4.19], [1.91, 9.27, 11.04], [10.03, 7.22, 1.55], [9.96, 1.17, 5.68], [6.63, 1.85, 1.48], [6.93, 2.38, 9.3], [7.69, 6.54, 1.78], [2.82, 9.5, 1.98], [3.1, 10.42, 4.55], [1.1, 1.0, 6.54], [5.3, 2.32, 6.21], [1.41, 2.87, 4.04], [10.02, 8.24, 8.21], [4.6, 8.53, 3.49], [10.8, 8.21, 4.08], [9.05, 11.18, 0.8], [0.41, 10.99, 4.25], [5.47, 11.08, 5.53], [8.5, 10.68, 4.58], [10.47, 4.66, 0.58], [6.72, 5.03, 9.01], [5.52, 6.57, 5.0], [0.91, 5.69, 8.77], [8.88, 3.92, 9.85], [0.07, 3.19, 9.66], [5.92, 6.71, 10.91], [7.57, 7.55, 8.96], [10.31, 1.06, 2.42], [2.31, 2.57, 8.24], [5.13, 6.9, 8.33], [0.82, 5.84, 4.03], [0.92, 6.58, 0.05], [11.05, 9.96, 6.57], [1.36, 8.89, 8.5], [6.63, 10.74, 2.82], [6.88, 8.74, 4.67], [1.73, 0.33, 9.2], [4.52, 8.83, 6.09], [7.32, 1.75, 4.27], [1.14, 4.55, 6.36], [2.4, 3.44, 2.0]], "Si": [[4.39, 10.88, 8.79], [6.32, 6.56, 9.38], [2.52, 8.7, 9.64], [2.13, 1.0, 7.74], [4.02, 10.38, 5.87], [5.02, 5.35, 4.02], [5.4, 8.16, 4.86], [3.03, 3.2, 0.53], [11.21, 0.13, 5.75], [7.45, 1.01, 8.57], [0.76, 7.31, 4.66], [10.57, 6.25, 0.32], [7.27, 3.83, 9.96], [9.07, 7.84, 9.42], [10.12, 3.48, 10.73], [3.1, 9.13, 3.52], [1.32, 5.88, 7.21], [8.41, 0.85, 5.41], [0.47, 0.19, 2.7], [6.37, 1.09, 2.86], [7.65, 9.68, 3.61], [0.18, 8.61, 7.41], [8.91, 10.61, 10.54], [1.67, 3.06, 9.68], [1.87, 5.9, 10.11], [5.83, 2.62, 4.73], [5.89, 0.85, 6.74]]}}, "density": {"method": "The volume that VASP's r²SCAN+rVV10 gave after the learned potential's quench.", "known_error": "It was 4% from the measured density (root mean square) in 45 oxide glasses and dense films.", "g_per_cm3": 2.26}, "thermal_conductivity": {"method": "Calculated by the harmonic theory of Allen and Feldman, in r²SCAN+rVV10 without spin, by our plane-wave PAW DFT code. That relaxed the cell's atoms again at its volume, to 0.003 eV/Å, and found its force constants by perturbation theory, at 500 eV and Γ. They were interpolated to 4×4×4 wavevectors, with the long-ranged forces of the Born charges. A mode's diffusivity sums its couplings to the others by the heat flux, and we gave that sum's delta function a Gaussian's standard deviation of 1.6 meV, which is four spacings of the lower half of the modes. The modes have Bose–Einstein statistics, and the structure is frozen at every temperature. Anharmonicity, the long free paths of sound waves, any electrons' heat and a film's interfaces are left out.", "known_error": "It usually reads low, and it failed its check on films. For about 55 bulk oxide glasses at room temperature, it gave a median 0.8 of the measured value, and 0.65 to 1.1 for eight in ten. About a quarter of those were measured as diffusivities, which we multiplied by our own heat capacities. For 19 oxide and nitride films the median was 0.8 too, but that range was 0.5 to 1.6, and it predicted the changes between one laboratory's films no better than assuming none. In–Zn and In–Ga–Zn oxides read 0.45 to 0.75, and no oxide of Hf or Zr could be checked. Other temperatures are nearly unchecked, and the cold values can be much lower still, as Si₃N₄'s was at 100 K.", "at_300_k_w_per_m_k": 0.836, "along_x_y_and_z_at_300_k_w_per_m_k": [0.754, 0.913, 0.843], "by_temperature_w_per_m_k": {"100 K": 0.386, "150 K": 0.555, "200 K": 0.677, "250 K": 0.768, "300 K": 0.836, "400 K": 0.931, "500 K": 0.99, "600 K": 1.03}}, "dielectric_response": {"method": "Perturbation theory in r²SCAN+rVV10 by our DFT code, on a shifted 2×2×2 mesh, with the ions' part from the harmonic modes at Γ. One soft mode can dominate that part in a cell.", "known_error": "These weren't themselves checked against measurements. In 356 oxide cells both constants were a median 2% above those of a method in VASP, whose static constant erred by about 25% against measured oxides. That one was 1.6 to 1.8 times too high for five of nine films with much La or Zr, and only 0.4 to 0.6 of the four highest measured constants, those of Nb₂O₅, SrTa₂O₆, LaLuO₃ and a bismuth borate.", "electronic_dielectric_constant": 2.42, "static_dielectric_constant": 4.37, "mean_born_charges_e": {"Al": 2.66, "B": 2.15, "N": -1.96, "O": -1.66, "Si": 3.15}}, "notes_on_the_results": {"caution": ["In this cell, as last relaxed in r²SCAN+rVV10 by our DFT code, boron has only two neighbours within 2 Å at 1 of 8 sites. The learned potential's fast quench often leaves such atoms, which a real glass needn't have. In r²SCAN+rVV10, cells with them typically have a harmonic mode at 1,800 to 2,100 cm⁻¹, which cells without them lack."]}, "run_times": ["r²SCAN+rVV10 relaxation, perturbation theory with a field and Allen–Feldman sums in our DFT code (102 atoms): 400 s on 16 vCPUs (AMD EPYC)."]}